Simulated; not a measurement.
{"formula": "SrGeF6", "space_group": "Fm-3m", "property": "Seebeck coefficient against doping and temperature", "of": {"carriers": "electrons"}, "method": {"name": "Boltzmann equation at a constant relaxation time, on r²SCAN's bands with spin–orbit coupling", "program": "The DFT code and BoltzTraP2 26.3.1", "known_error": "In our only tests with gaps over 1 eV in r²SCAN, on three oxides and TiCoSb, whose gaps reach 2.2 eV, it fell short of all 14 measured coefficients, typically by a third."}, "notes": ["BoltzTraP2 interpolated the bands from 32 k-points that symmetry leaves distinct, and misses further points near the edges by about 1 meV.", "Each mass is that of one parabolic band with as many electrons and the same conductivity or Seebeck coefficient.", "While one sign of carrier conducts, the coefficient depends on how the relaxation time changes with energy, and not on its length. The second set of values has scattering in proportion to the density of states, which in doped crystals missed measurements by more, nearly always falling short, and sometimes had the wrong sign.", "The highest power factor is sought among the dopings of 10¹⁷ to 10²¹ per cm³ that give the coefficient the carriers' own sign, and leave the Fermi level within 0.5 eV of the gap.", "Doping only moves the Fermi level in the static crystal's bands, which is crude at 10²¹ per cm³. Phonon drag and polarons are left out, and whether the crystal can be so doped or so heated isn't calculated.", "The remaining notes are on the crystal's structure and ground state.", "The gap of a halide in r²SCAN is typically 25 to 35% too narrow, by our tests."], "caution": "Some of these results are doubtful; see the notes after them.", "values": {"net_doping_per_cm3": [1e+18, 1e+19, 1e+20, 1e+21], "seebeck_coefficient_microvolt_per_K": {"300 K": [-436, -243, -86, null], "600 K": [-526, -330, -149, null], "900 K": [-580, -382, -194, -59]}, "seebeck_coefficient_with_scattering_by_density_of_states_microvolt_per_K": {"300 K": [-387, -198, -58, null], "600 K": [-478, -282, -109, null], "900 K": [-529, -332, -148, -21]}, "conductivity_over_relaxation_time_1e18_per_ohm_m_s": {"300 K": [0.043, 0.43, 4.2, null], "600 K": [0.042, 0.42, 4.1, null], "900 K": [0.041, 0.41, 4.0, 33]}, "fermi_level_above_the_conduction_band_bottom_eV": {"300 K": [-0.07, 0.0, 0.12, null], "600 K": [-0.19, -0.06, 0.1, null], "900 K": [-0.33, -0.15, 0.06, 0.49]}, "conductivity_mass_in_electron_masses": {"300 K": [0.65, 0.65, 0.67, null], "600 K": [0.67, 0.67, 0.69, null], "900 K": [0.69, 0.69, 0.71, 0.85]}, "seebeck_mass_in_electron_masses": {"300 K": [0.64, 0.64, 0.65, null], "600 K": [0.65, 0.65, 0.65, null], "900 K": [0.65, 0.65, 0.65, 0.67]}, "highest_power_factor_over_relaxation_time_1e10_W_per_m_K2_s": {"300 K": 3.3, "600 K": 9.1, "900 K": 16}, "doping_at_that_power_factor_per_cm3": {"300 K": 5e+19, "600 K": 1e+20, "900 K": 2e+20}, "seebeck_coefficient_at_that_power_factor_microvolt_per_K": {"300 K": -130, "600 K": -136, "900 K": -139}, "gap_of_these_bands_eV": 7.28}, "structure": {"cell": {"a": 8.411}, "sites": [["Sr", "4a", 0, 0, 0], ["Ge", "4b", 0.5, 0.5, 0.5], ["F", "24e", 0.2861, 0, 0]], "relaxed_in": "r²SCAN", "starting_structure": "a calculated one from the Open Quantum Materials Database"}, "ground_state": {"method": "r²SCAN", "program": "dft", "energy_above_hull_meV_per_atom": 33, "magnetic_order": "none"}, "notes_on_the_results": {"notes": ["The bands have a gap of 7.28 eV, against a gap of 7.29 eV without spin–orbit coupling.", "Within 0.3 eV of their bottom, the conduction bands have minima at Γ (one valley).", "A null Seebeck coefficient at one doping is where the Fermi level would lie over 0.5 eV beyond the gap, which wasn't calculated.", "The remaining notes are on the crystal's structure and ground state.", "The crystal lies 33 meV per atom above another structure of this formula, one built by analogy with a form of BaGeF₆, in space group R-3m."]}, "run_times": {"this_property": ["r²SCAN+SOC single point with band energies, 2 runs (8 atoms, 4×4×4 k-mesh): 14 s (bands at 2 k-points) and 22 s (bands at 20 k-points) on 4 vCPUs (Intel Xeon).", "r²SCAN+SOC single point with band energies (8 atoms, 4×4×4 k-mesh, bands at 38 k-points): 6 s on 16 vCPUs (Intel Xeon).", "BoltzTraP2, band interpolation and Boltzmann transport (8 atoms, 11 bands, 32 irreducible k-points): 8 s on 4 vCPUs (AMD EPYC).", "BoltzTraP2, band interpolation and search for valleys (8 atoms, 11 bands, 32 irreducible k-points): 3 s on 4 vCPUs (AMD EPYC).", "Together these used 4.7 vCPU-minutes."]}}